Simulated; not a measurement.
{"material": "amorphous SiO₂/largely crystalline HfO₂ with an oxide layer of 75% Cs and 25% Mg", "family": "dipole layers between amorphous silica and largely crystalline hafnia", "design": {"dopant": "Cs", "codopant": "Mg", "share": 25}, "added_cations_1e14_per_cm2": {"Cs": 5.44, "Mg": 1.81}, "method": "Learned potentials made this structure. NEP89 quenched the two films, and PET-MAD relaxed them, and then, with every mass set to 25 u, melted the middle of the stack at 5000 K, held it at 3200 K for 4.5 ps, cooled it to 1400 K in 9 ps and then to 100 K, and relaxed it. r²SCAN at 500 eV (PAW, Γ point, dipole correction) then relaxed it for up to 12 steps, towards 0.12 eV/Å. Atoms tagged 0 stayed where the potentials put them, and those tagged 2 moved as one body. The undoped stacks' and crystalline oxides' values were calculated beforehand in the DFT code, with the same PAW files. A threshold shift is the vacuum step of a blank, which is the same stack with a layer of HfO₂, less this stack's.", "check_against_measurements": "This method missed its check: for six elements, differences between mean shifts were 0.32 V off, where 0.25 was allowed and predicting no change gives 0.44. That supports a large change's direction, and not its size. The other quantities are unchecked. No measured shift was compared for Cs.", "limits": "There is no silicon channel, gate metal or fixed charge, and the layer was put at the interface by hand. The potentials have no explicit long-range electrostatics. PET-MAD's energies favour large dipoles more than r²SCAN's do, so it probably exaggerates differences between layers. The slab's free faces can set its gap. The melt's height is fixed by an assumed volume for each oxide, which the added thickness mostly repeats.", "note": "This is one small glass. Its step scatters from glass to glass by 0.6 to 1.2 V, depending on the layer, so only the mean of many is a prediction. A state's shares are as the DFT code divides it among the atoms, and another division would give other shares.", "zero_of_the_shifts": "The blank only adds HfO₂ to HfO₂, which should shift nothing, yet its vacuum step lies 0.26 ± 0.05 V from that of the stack with no layer, for an unknown cause. So the zero of these shifts is unsure by about that much, and those from the blank were mostly more negative than the measured ones.", "threshold_shift_of_all_cells_V": {"mean": -1.752, "standard_error": 0.116, "cells": 122, "mean_from_the_stack_with_no_layer": -1.481}, "r2SCAN": {"vacuum_step_hafnia_less_silica_eV": -0.004, "slab_gap_eV": 3.378, "highest_filled_state_shares": {"Si": 0.0, "O": 0.92, "Hf": 0.05, "Cs": 0.03, "Mg": 0.0}, "lowest_empty_state_shares": {"Si": 0.14, "O": 0.62, "Hf": 0.01, "Cs": 0.13, "Mg": 0.1}, "threshold_shift_V": -1.928, "largest_force_left_eV_per_angstrom": 0.104, "dopants": {"Cs": {"effective_coordination_number": 4.7, "oxygen_bond_angstrom": 3.032, "share_of_its_oxygens_on_Si": 0.42, "share_of_its_oxygens_on_Hf": 0.58}, "Mg": {"effective_coordination_number": 3.92, "oxygen_bond_angstrom": 2.015, "share_of_its_oxygens_on_Si": 0.38, "share_of_its_oxygens_on_Hf": 0.62}}, "Si_O_Si_bridges": 46, "oxygens_on_one_Si": 4, "O_O_bonds": 0}, "structure_from_the_learned_potentials": {"cell_angstrom": [10.5, 10.5, 30.0], "elements": "Si O O O O Si Si O O O Si O Si O O Si Si O Si Si O O O O O O O Si O O Si O O O O O O O Si O Si Si O O Si O Si O O O O Si O O O O Si O O O Si O O Si O O Si O O Si Si Si O Hf Hf O O O O O O O O Hf O Hf O O O O O Hf O Hf O Hf O O O O O Hf Hf O O Hf Hf O O O O O Hf Hf O O O O Hf Hf O O O O Hf Hf O O O O Hf Hf O O Hf Hf O Hf Hf O O O Hf O O O Cs Cs O Cs Cs O Mg Cs O Cs Mg", "tags": "0000010110110111001010101011001011000011011001010110110111100001101001002212221211111122212121211221211122121112221111221221121112222221122122111111111111111", "positions_angstrom": [[2.89, 8.423, 5.871], [7.888, 6.806, 6.219], [8.286, 2.009, 7.197], [9.665, 8.575, 5.723], [4.387, 8.602, 5.295], [9.052, 1.97, 12.415], [6.776, 9.222, 8.752], [4.183, 3.358, 9.888], [0.746, 4.648, 13.282], [8.072, 8.752, 7.888], [0.016, 9.952, 12.67], [0.149, 5.401, 10.612], [1.938, 3.24, 6.938], [5.588, 10.244, 11.574], [8.391, 6.09, 12.94], [9.17, 5.745, 10.024], [1.843, 8.073, 8.412], [3.144, 2.26, 6.458], [8.403, 7.556, 12.177], [1.388, 6.0, 6.412], [6.16, 2.137, 10.619], [4.971, 0.527, 5.705], [1.309, 9.646, 13.489], [1.742, 9.541, 5.513], [8.113, 4.716, 10.715], [8.966, 5.626, 8.407], [8.788, 7.24, 10.615], [7.713, 4.696, 12.302], [0.643, 9.047, 7.87], [0.4, 2.81, 6.633], [0.323, 1.233, 10.242], [2.182, 4.626, 6.175], [4.182, 8.137, 11.843], [6.126, 4.681, 12.464], [7.006, 9.18, 5.46], [5.868, 2.868, 6.15], [1.496, 6.551, 7.944], [10.315, 5.756, 6.115], [3.104, 7.254, 10.939], [6.097, 8.266, 9.875], [8.16, 8.385, 6.294], [6.744, 0.686, 10.958], [7.272, 0.045, 9.569], [10.125, 0.452, 6.243], [8.85, 5.644, 6.784], [1.911, 1.714, 10.34], [0.329, 9.528, 6.333], [2.2, 8.21, 9.965], [4.987, 1.571, 8.209], [9.948, 0.945, 13.327], [2.074, 6.59, 12.023], [9.874, 1.693, 7.215], [0.172, 10.334, 11.045], [7.852, 0.928, 12.063], [2.157, 7.042, 5.435], [6.853, 8.079, 12.353], [5.657, 8.622, 11.402], [2.336, 4.131, 11.248], [9.369, 8.729, 12.762], [5.635, 9.435, 7.625], [4.702, 1.822, 6.616], [6.578, 3.609, 8.511], [3.113, 8.473, 7.488], [1.182, 5.2, 11.893], [8.422, 3.355, 12.991], [1.97, 3.516, 8.522], [2.533, 3.173, 9.967], [10.328, 1.296, 8.699], [8.047, 4.34, 6.319], [5.517, 2.656, 9.258], [7.188, 3.207, 7.041], [5.518, 9.542, 6.012], [3.482, 2.141, 22.877], [10.481, 0.67, 24.27], [1.932, 7.511, 19.22], [6.977, 2.14, 22.882], [5.226, 4.628, 24.647], [5.232, 7.069, 24.698], [5.211, 8.814, 20.979], [5.233, 9.877, 24.643], [7.289, 3.58, 18.919], [6.68, 6.49, 19.669], [9.038, 5.844, 20.008], [3.552, 10.223, 20.565], [0.24, 0.792, 18.851], [10.431, 4.584, 20.574], [10.478, 4.668, 22.69], [10.476, 7.392, 22.885], [10.486, 9.92, 22.686], [8.725, 8.754, 21.009], [1.734, 9.875, 24.641], [5.238, 7.738, 18.935], [3.478, 4.669, 22.691], [3.236, 4.805, 20.616], [10.479, 2.143, 22.884], [7.189, 4.75, 20.476], [1.804, 8.742, 21.043], [3.479, 7.39, 22.887], [8.727, 4.628, 24.646], [1.466, 5.944, 20.472], [6.984, 7.388, 22.879], [1.687, 2.112, 19.413], [8.532, 7.603, 19.095], [8.692, 7.376, 17.234], [1.733, 1.816, 24.694], [3.482, 0.67, 24.268], [5.226, 2.453, 19.006], [8.725, 7.072, 24.705], [3.872, 6.386, 19.666], [0.064, 8.446, 19.098], [8.742, 3.52, 21.132], [3.485, 9.914, 22.687], [6.98, 5.922, 24.274], [8.728, 3.258, 23.172], [6.724, 1.11, 18.796], [2.124, 6.518, 17.544], [1.745, 0.75, 20.885], [8.786, 1.622, 16.898], [6.978, 0.672, 24.273], [8.729, 8.508, 23.17], [3.456, 8.923, 18.927], [1.727, 4.624, 24.646], [8.733, 9.881, 24.638], [5.203, 3.832, 20.732], [8.734, 1.998, 18.72], [1.729, 8.506, 23.17], [3.472, 1.24, 18.96], [6.929, 8.974, 18.894], [5.212, 0.904, 20.826], [5.227, 1.821, 24.7], [5.228, 3.26, 23.172], [5.232, 8.506, 23.171], [1.723, 7.067, 24.7], [6.98, 9.918, 22.689], [10.474, 5.92, 24.275], [6.895, 10.278, 20.498], [1.678, 3.398, 21.104], [1.73, 3.258, 23.17], [3.476, 5.92, 24.277], [10.467, 3.368, 18.981], [8.727, 1.821, 24.699], [6.98, 4.666, 22.691], [10.493, 9.998, 20.508], [2.882, 3.846, 18.951], [8.739, 0.697, 20.401], [4.892, 3.564, 17.452], [2.315, 2.031, 13.719], [10.493, 5.143, 16.211], [9.934, 2.322, 11.083], [3.041, 7.626, 14.815], [0.184, 9.876, 16.406], [5.016, 6.882, 17.214], [4.707, 4.814, 11.217], [6.941, 4.48, 15.931], [3.979, 6.18, 10.191], [7.039, 9.719, 16.066], [3.806, 5.306, 17.703]]}, "structure_after_r2SCAN": {"cell_angstrom": [10.5, 10.5, 30.0], "elements": "Si O O O O Si Si O O O Si O Si O O Si Si O Si Si O O O O O O O Si O O Si O O O O O O O Si O Si Si O O Si O Si O O O O Si O O O O Si O O O Si O O Si O O Si O O Si Si Si O Hf Hf O O O O O O O O Hf O Hf O O O O O Hf O Hf O Hf O O O O O Hf Hf O O Hf Hf O O O O O Hf Hf O O O O Hf Hf O O O O Hf Hf O O O O Hf Hf O O Hf Hf O Hf Hf O O O Hf O O O Cs Cs O Cs Cs O Mg Cs O Cs Mg", "tags": "0000010110110111001010101011001011000011011001010110110111100001101001002212221211111122212121211221211122121112221111221221121112222221122122111111111111111", "positions_angstrom": [[2.89, 8.423, 5.871], [7.888, 6.806, 6.219], [8.286, 2.009, 7.197], [9.665, 8.575, 5.723], [4.387, 8.602, 5.295], [8.995, 1.986, 12.388], [6.776, 9.222, 8.752], [4.164, 3.35, 9.875], [0.703, 4.664, 13.256], [8.072, 8.752, 7.888], [-0.014, 10.005, 12.647], [0.134, 5.34, 10.567], [1.938, 3.24, 6.938], [5.556, 10.223, 11.548], [8.362, 6.093, 12.911], [9.156, 5.738, 10.021], [1.843, 8.073, 8.412], [3.144, 2.26, 6.458], [8.4, 7.566, 12.159], [1.388, 6.0, 6.412], [6.135, 2.131, 10.617], [4.971, 0.527, 5.705], [1.275, 9.728, 13.472], [1.742, 9.541, 5.513], [8.075, 4.73, 10.693], [8.966, 5.626, 8.407], [8.808, 7.239, 10.605], [7.652, 4.715, 12.27], [0.643, 9.047, 7.87], [0.4, 2.81, 6.633], [0.292, 1.25, 10.248], [2.182, 4.626, 6.175], [4.173, 8.099, 11.822], [6.066, 4.703, 12.415], [7.006, 9.18, 5.46], [5.868, 2.868, 6.15], [1.496, 6.551, 7.944], [10.315, 5.756, 6.115], [3.088, 7.246, 10.908], [6.094, 8.254, 9.857], [8.16, 8.385, 6.294], [6.71, 0.678, 10.954], [7.257, 0.046, 9.565], [10.125, 0.452, 6.243], [8.85, 5.644, 6.784], [1.877, 1.712, 10.339], [0.329, 9.528, 6.333], [2.195, 8.234, 9.957], [4.987, 1.571, 8.209], [9.906, 0.986, 13.299], [2.033, 6.565, 11.948], [9.874, 1.693, 7.215], [0.111, 10.343, 11.018], [7.814, 0.92, 12.059], [2.157, 7.042, 5.435], [6.854, 8.089, 12.323], [5.64, 8.601, 11.384], [2.344, 4.124, 11.246], [9.368, 8.738, 12.742], [5.635, 9.435, 7.625], [4.702, 1.822, 6.616], [6.578, 3.609, 8.511], [3.113, 8.473, 7.488], [1.156, 5.167, 11.856], [8.355, 3.369, 12.957], [1.97, 3.516, 8.522], [2.519, 3.153, 9.971], [10.328, 1.296, 8.699], [8.047, 4.34, 6.319], [5.507, 2.665, 9.259], [7.188, 3.207, 7.041], [5.518, 9.542, 6.012], [2.285, 1.653, 22.399], [9.284, 0.182, 23.792], [0.747, 7.014, 18.791], [5.78, 1.652, 22.403], [4.029, 4.14, 24.168], [4.035, 6.581, 24.219], [4.021, 8.331, 20.503], [4.036, 9.389, 24.165], [6.064, 3.098, 18.453], [5.503, 6.006, 19.248], [7.844, 5.333, 19.524], [2.361, 9.738, 20.086], [-0.955, 0.295, 18.375], [9.237, 4.087, 20.105], [9.281, 4.18, 22.212], [9.279, 6.904, 22.406], [9.29, 9.431, 22.207], [7.53, 8.27, 20.528], [0.537, 9.386, 24.163], [4.06, 7.241, 18.53], [2.282, 4.181, 22.213], [2.039, 4.303, 20.153], [9.282, 1.655, 22.405], [5.998, 4.255, 20.028], [0.619, 8.26, 20.565], [2.283, 6.901, 22.409], [7.53, 4.14, 24.167], [0.27, 5.438, 20.004], [5.787, 6.899, 22.4], [0.499, 1.61, 18.932], [7.345, 7.102, 18.644], [7.513, 6.825, 16.794], [0.537, 1.328, 24.215], [2.285, 0.182, 23.79], [4.049, 1.981, 18.52], [7.529, 6.584, 24.226], [2.68, 5.911, 19.266], [-1.127, 7.945, 18.641], [7.551, 3.011, 20.638], [2.289, 9.426, 22.208], [5.783, 5.434, 23.796], [7.531, 2.77, 22.694], [5.539, 0.623, 18.318], [0.95, 6.012, 17.132], [0.559, 0.265, 20.402], [7.601, 1.154, 16.449], [5.782, 0.184, 23.794], [7.532, 8.02, 22.691], [2.273, 8.428, 18.45], [0.53, 4.136, 24.167], [7.537, 9.393, 24.159], [4.011, 3.345, 20.242], [7.553, 1.537, 18.272], [0.532, 8.017, 22.691], [2.285, 0.749, 18.454], [5.739, 8.484, 18.42], [4.016, 0.427, 20.327], [4.03, 1.333, 24.222], [4.032, 2.772, 22.694], [4.036, 8.018, 22.692], [0.526, 6.578, 24.221], [5.783, 9.43, 22.21], [9.278, 5.432, 23.797], [5.707, 9.792, 20.028], [0.485, 2.899, 20.612], [0.533, 2.77, 22.692], [2.28, 5.432, 23.799], [9.288, 2.884, 18.496], [7.531, 1.332, 24.221], [5.784, 4.177, 22.212], [9.299, 9.504, 20.035], [1.741, 3.342, 18.468], [7.548, 0.212, 19.925], [3.704, 2.993, 16.876], [2.152, 2.012, 14.399], [9.464, 4.63, 15.752], [9.866, 2.336, 11.047], [2.141, 7.353, 14.778], [-1.116, 9.272, 15.954], [3.869, 6.314, 16.839], [4.575, 4.809, 11.246], [5.87, 4.525, 15.751], [3.941, 6.174, 10.134], [5.655, 9.728, 15.71], [2.613, 4.792, 17.266]]}, "run_times": ["melt and quench of 2 cells with the learned potential PET-MAD, 64 runs (157 atoms): 2,923 to 5,324 s each on 4 vCPUs (AMD EPYC, Intel Xeon).", "r²SCAN relaxation, 126 runs (157 atoms): 111 to 1,093 s each on 16 vCPUs (AMD EPYC, Intel Xeon).", "HSE06 single point, 4 runs (157 atoms): 379 to 848 s each on 16 vCPUs (AMD EPYC, Intel Xeon)."]}